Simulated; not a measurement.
{"formula": "MgFe2O4", "space_group": "Imma", "property": "relaxed structure and ground state", "method": {"name": "HSEsol", "program": "dft", "in_general": "The crystal is relaxed with density functional theory in a plane-wave PAW code, using HSEsol, a hybrid of PBEsol with a quarter of exact exchange at short range, with spin. DFT starts from a learned potential's guess (PET-MAD or PET-OMat) where that lies near the starting structure, and from the starting structure too where the guess goes far. A few collinear magnetic orders are tried wherever a moment survives, and the relaxation keeps the starting symmetry unless such an order lowers it. All this is at 0 K, for perfectly ordered crystals, without zero-point energy, spin–orbit coupling, a Hubbard U or long-range dispersion forces. Here r²SCAN relaxes each crystal first and searches its magnetic orders. HSEsol then relaxes it again on a coarser k-mesh, and its energy is corrected to the usual mesh by the change that r²SCAN shows between the two. In HSE06, where we tested it, that leaves an error of about 2 meV per atom in an insulator, and up to 20 in a metal. Where both functionals give a crystal no moments and a gap of over 0.15 eV, and r²SCAN shows that the coarser mesh displaces its structure, that is corrected in the same way.", "caveats": ["HSEsol keeps HSE06's screening length, which HSE06's authors chose partly by its agreement with 13 solids' measured band gaps, and this crystal may have been among them.", "The real crystal is a cubic spinel that is mostly inverse, with Mg and Fe mixed on the octahedral sites. This is an ordered model of the wholly inverse one, in Imma, whose a and b axes lie at 45° to the cube's."]}, "structure": {"cell": {"a": 5.865, "b": 5.871, "c": 8.283}, "sites": [["Mg", "4a", 0, 0, 0], ["Fe", "4c", 0.25, 0.25, 0.25], ["Fe", "4e", 0, 0.25, 0.6194], ["O", "8h", 0, 0.0132, 0.2491], ["O", "8i", 0.2418, 0.25, 0.0123]], "relaxed_in": "HSEsol", "starting_structure": "a guess, made by putting its elements into the structure of NiFe2O4 from the Materials Project", "before_relaxation": {"space_group": "Imma", "cell": {"a": 5.936, "b": 5.939, "c": 8.341}, "sites": [["Mg", "4a", 0, 0, 0], ["Fe", "4c", 0.25, 0.25, 0.25], ["Fe", "4e", 0, 0.25, 0.6225], ["O", "8h", 0, 0.0135, 0.2477], ["O", "8i", 0.2404, 0.25, 0.0084]]}}, "values": {"volume_Å3_per_atom": 10.19, "density_g_per_cm3": 4.66, "formation_energy_eV_per_atom": -2.129, "band_gap_eV": 2.57, "least_direct_gap_eV": 3.03, "magnetic_order": "ferrimagnetic", "net_spin_moment_μB_per_formula_unit": 0.0, "largest_atomic_spin_moment_μB": 3.95}, "notes_on_the_results": {"notes": ["Relaxed MgFe₂O₄: space group Imma, 14 atoms in the primitive cell, 10.19 Å³ per atom, 4.66 g/cm³", "Neighbours: Mg has 6 O (4 at 2.04 and 2 at 2.06 Å) [MgO₆ octahedron, angles 86 to 94°]. Fe1 has 6 O (2 at 1.97 and 4 at 2.02 Å) [FeO₆ octahedron, angles 87 to 93°]. Fe2 has 4 O (2 at 1.87 and 2 at 1.89 Å) [FeO₄ tetrahedron]. O1 has 3 Fe (1 at 1.89 and 2 at 2.02 Å) and 1 Mg at 2.06 Å. O2 has 2 Fe at 1.87 and 1.97 Å and 2 Mg at 2.04 Å. The shortest Mg–Fe distance is 2.93 Å, Fe–Fe 2.93 Å and Mg–Mg 2.94 Å.", "Formation energy: −2.129 eV per atom, from hcp Mg (space group P6_3/mmc), ferromagnetic bcc Fe (space group Im-3m) and O₂ molecules.", "Magnetism: ferrimagnetic, with no net moment. Spins are parallel out to 2.93 Å, and opposed in all of the Fe1–Fe2 pairs at 3.39 Å and in all at 3.45 Å. The moments within atomic spheres, whose radii are about 0.4 of each atom's shortest bond and so grow with it, are Fe1 3.95, Fe2 −3.77, O1 0.05, O2 −0.05 μB. r²SCAN searched the magnetic orders from 13 collinear starts, and its best with opposed spins was then relaxed in HSEsol, as were parallel spins. In HSEsol it lies 224 meV per Fe below them. In r²SCAN itself, the best order with opposed spins lies 316 meV per Fe below parallel spins.", "r²SCAN had relaxed the crystal to 10.38 Å³ per atom.", "Band gap (HSEsol): 2.57 eV, from the top of the valence bands at Γ in the spin of the positive moments to the bottom of the conduction bands at Γ in the other. The least direct gap within one spin is 3.03 eV, at Γ. On this structure r²SCAN's gap is 0.73 eV, and its least direct gap within one spin is 1.24 eV."]}, "run_times": {"this_calculation": ["The learned potential PET-OMat, first guess at the structure, which DFT may not use (14 atoms): 10 s on 4 vCPUs (AMD EPYC).", "r²SCAN single point, 14 runs: from 5 s (14 atoms, 72 k-points, light settings) to 19 s (28 atoms, 36 k-points, spin-polarised, light settings) on 4 vCPUs, summing to 2.5 min.", "r²SCAN single point, 9 runs (spin-polarised): from 6 s (28 atoms, 64 k-points, light settings) to 16 s (14 atoms, 384 k-points) on 16 vCPUs, summing to 96 s.", "r²SCAN relaxation, 2 runs (14 atoms, 5×5×5 k-mesh, spin-polarised): 11 s (7 steps) and 19 s (5 steps) on 16 vCPUs (Intel Xeon).", "HSEsol single point, 5 runs (14 atoms, spin-polarised): from 69 s (4×4×4 k-mesh) to 13 min (48 k-points) on 16 vCPUs, summing to 23 min.", "PBEsol+U single point, 2 runs (14 atoms, 16 k-points, spin-polarised): 4 s each on 4 vCPUs (AMD EPYC).", "HSEsol relaxation, 2 runs (14 atoms, 4×4×4 k-mesh, spin-polarised, 5 steps): 5.7 to 13 min each on 16 vCPUs (Intel Xeon).", "r²SCAN single point with band energies, 2 runs (14 atoms, 300 k-points, spin-polarised): 7 s (bands at 4 k-points) and 20 s (bands at 154 k-points) on 16 vCPUs.", "Together these used 12 vCPU-hours."]}}